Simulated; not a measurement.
{"film": "amorphous sp²-bonded BN", "guest": "V", "method": "Plane-wave PAW DFT in our DFT code, at Γ, in fixed periodic cells with one added atom of the guest. Many starts were proposed by a learned potential, and r²SCAN found every structure here, with a cutoff of 330 eV, coarse grids and a held total spin. Energies are single points at those structures, with a free spin and the program's search for lower electronic states, in r²SCAN, r²SCAN+rVV10 and PBEsol at 570 eV, and in HSE06 and DD-PBE0 at 510 eV. (The cutoffs are smooth, and the program's warnings quote their upper ends, 10% higher.) Another method may prefer another site, spin or path than r²SCAN's. DD-PBE0 is PBE0 with 1/ε∞ of exact exchange, here 0.27. A full shell with a wide gap was tested for a magnetic state only in r²SCAN. There is no spin–orbit coupling, and no thermal or zero-point term. A cell's highest filled and lowest empty Kohn–Sham levels are given where they lie at the guest, shifted for its images, which can put them outside the gap.", "cells": "The film is modelled by 5 periodic cells, with no surface, which were chosen from 12 for a low energy and a wide gap. Each was built from chosen groups, with no dangling bond, by Wooten, Winer and Weaire's bond switching on our own rough springs, at a chosen 2.1 g/cm³, so its chemistry is assumed, and a deposited film has more defects. The learned potential PET-MAD-S 1.6 then relaxed each, with or without a brief anneal, and kept whichever of 20 or more local disturbances lowered it, and r²SCAN+rVV10 relaxed it to zero stress. This record uses 3 of them.", "check_against_measurements": "We found no measured energy of solution or charge level to check these against. Ten ions' bonds in silica, two silicate glasses and As₂Se₃ were a mean of 3.7% from those in X-ray absorption, and mostly too long, which missed our mark of 3%. The measured ions have compensating charges nearby, which these lack, and six are in a glass of another composition.", "known_errors": "Cells scatter by a median 0.14 eV, and in 10 trials another seed's first search moved the stablest energy by a mean of 0.15 eV (each about 6% of a typical one), and at worst by 0.65 eV. In cells four times as large, 9 energies at charge +1 moved by a mean of 0.02 eV (about 1%), 16 at +2 by 0.10 eV (2%), and 10 at higher charges by 0.25 eV (5%), and at worst by 0.53 eV. About a tenth of charged sites have a potential that is centred away from the guest, and can be further off. VASP's r²SCAN, at the same structures, differed from 21 energies of solution by a mean of 0.04 eV (1.5%). A search twice as hard found a site over 0.1 eV lower for 16 of 81 charges, and ended that much higher for 3. Real films have rarer and deeper sites, and other defects, than a few small cells do, and their density may differ.", "film_alone": {"atoms_in_a_cell": {"B": 66, "N": 66}, "density_g_per_cm3": 2.14, "r²SCAN_permittivity_at_Γ_as_a_median_of_three_cells": {"static": 5.74, "optical": 3.69}, "gap_at_Γ_eV": {"r²SCAN": 2.53, "r²SCAN+rVV10": 2.5, "PBEsol": 1.99, "HSE06": 3.39, "DD-PBE0": 4.33}, "flaws_summed_over_these_cells": {"B with 4 bonds": 2}}, "definitions": "An energy of solution is that of moving one atom from its own crystal (bcc V, relaxed in each semilocal method on a dense mesh), or from the vacuum, to the lowest site found in a cell. Any electrons go to or from the middle of that method's gap. A real contact sets another Fermi level, and each eV higher adds the charge × 1 eV, so a negative energy needn't mean that the metal dissolves. A charge is the whole cell's, and needn't be the guest's oxidation state. Its images are corrected by Kumagai and Oba's scheme. Charges from 0 to +3 were tried. A learned potential relaxed over 100 starts in a cell, in its voids and its bonds, and at each charge r²SCAN relaxed the lowest few and some others. In cell 1 r²SCAN also started from low sites found there for Ti. In cell 3 r²SCAN also started from low sites found there for Zn. The guest replaces no atom, so a slow reaction with the film could end lower. A charge has values only if r²SCAN leaves no loose electron, hole or spin in the film in at least half of the cells, though the film's own bonds may take up or give a pair of electrons. A level under 0 or over the gap lies in a band. Two of the film's atoms count as bonded up to 0.33 Å over their covalent radii's sum, unless both are Si, Ge, B or P and they share two or more N, O or C neighbours. A bond is listed as broken or made only if their distance also changes by over 0.5 Å, and a metal's contacts with metals, Si or Ge aren't listed.", "stablest_charge_at_mid-gap": {"r²SCAN": "0", "r²SCAN+rVV10": "0", "PBEsol": "0", "HSE06": "0", "DD-PBE0": "0"}, "its_mean_energy_of_solution_eV": {"from_its_crystal": {"r²SCAN+rVV10": -0.99, "PBEsol": -0.46}, "from_the_free_atom": {"r²SCAN+rVV10": -5.9, "PBEsol": -6.43, "HSE06": -5.25, "DD-PBE0": -5.23}}, "references'_moments_μB": {"the_free_atom": 5.0}, "mean_charge_levels_over_the_valence_edge_eV": {"r²SCAN": {"+3/+2": -0.45, "+2/+1": 0.86, "+1/0": 1.09}, "r²SCAN+rVV10": {"+3/+2": -0.45, "+2/+1": 0.84, "+1/0": 1.1}, "PBEsol": {"+3/+2": -0.53, "+2/+1": 0.7, "+1/0": 0.77}, "HSE06": {"+3/+2": 0.02, "+2/+1": 1.51, "+1/0": 1.6}, "DD-PBE0": {"+3/+2": 0.47, "+2/+1": 1.99, "+1/0": 2.08}}, "methods_agree_on": {"the_stablest_charge": true, "the_sign_from_its_crystal": true, "the_sign_from_the_free_atom": true}, "by_charge": {"0": {"mean_from_its_crystal_eV": {"r²SCAN+rVV10": -0.99, "PBEsol": -0.46}, "mean_from_the_free_atom_eV": {"r²SCAN+rVV10": -5.9, "PBEsol": -6.43, "HSE06": -5.25, "DD-PBE0": -5.23}, "r²SCAN_lowest_sites": {"cell 1": {"film's_bonds_changed": {"broken": {"B–N": 10}, "made": {"B–N": 13, "B–B": 1}}, "neighbours_Å": "N 1.98, N 2.21, N 2.27, B 2.35, N 2.35, N 2.46", "guest's_Bader_charge_e": 1.42, "cell's_moment_μB": 3.0, "guest's_Hirshfeld_moment_μB": 2.56, "highest_filled_level": {"over_the_film's_valence_edge_eV": 0.11, "share_on_the_guest": 0.76}, "lowest_empty_level": {"over_the_film's_valence_edge_eV": 2.08, "share_on_the_guest": 0.65}}, "cell 2": {"from_its_crystal_eV": -0.65, "film's_bonds_changed": {"broken": {"B–N": 5}, "made": {"B–B": 1, "B–N": 3}}, "neighbours_Å": "N 2.08, N 2.11, N 2.29, B 2.35, N 2.39, N 2.51", "guest's_Bader_charge_e": 1.41, "cell's_moment_μB": 3.0, "guest's_Hirshfeld_moment_μB": 2.6, "highest_filled_level": {"over_the_film's_valence_edge_eV": 0.66, "share_on_the_guest": 0.46}, "lowest_empty_level": {"over_the_film's_valence_edge_eV": 2.29, "share_on_the_guest": 0.49}, "atoms_within_3.6_Å_of_the_guest_xyz": "N 1.31 -1.33 0.91; N -0.95 -1.27 1.40; N -0.77 1.17 1.82; B 0.01 0.67 -2.25; N -1.38 0.80 -1.78; B -0.59 -0.17 2.33; N 0.58 -0.64 -2.36; B 0.26 -2.09 1.43; B 0.44 2.09 2.00; B -2.27 -0.38 -2.00; N 0.84 1.80 -2.36; B 2.04 -0.72 -2.20; B -2.27 -1.85 1.46; B 2.55 -1.89 1.21; B -1.98 2.19 -1.79; N 1.49 1.48 2.75; N -3.27 -0.72 1.24; B -3.59 0.01 0.02"}, "cell 3": {"film's_bonds_changed": {"broken": {"B–N": 4}, "made": {"B–N": 4}}, "neighbours_Å": "N 2.00, N 2.04, N 2.06, N 2.07, B 2.12, B 2.13, N 2.22, B 2.28", "guest's_Bader_charge_e": 1.43, "cell's_moment_μB": 1.0, "guest's_Hirshfeld_moment_μB": 0.91, "highest_filled_level": {"over_the_film's_valence_edge_eV": 0.61, "share_on_the_guest": 0.24}, "lowest_empty_level": {"over_the_film's_valence_edge_eV": 1.76, "share_on_the_guest": 0.51}}}}, "+1": {"mean_from_its_crystal_eV": {"r²SCAN+rVV10": -0.84, "PBEsol": -0.23}, "mean_from_the_free_atom_eV": {"r²SCAN+rVV10": -5.75, "PBEsol": -6.21, "HSE06": -5.15, "DD-PBE0": -5.15}, "r²SCAN_lowest_sites": {"cell 1": {"charge_correction_in_that_eV": 0.34, "film's_bonds_changed": {"broken": {"B–N": 10}, "made": {"B–N": 11}}, "neighbours_Å": "N 1.95, N 1.99, N 2.14, N 2.16, N 2.52", "guest's_Bader_charge_e": 1.79, "cell's_moment_μB": 2.0, "guest's_Hirshfeld_moment_μB": 1.83, "highest_filled_level": {"over_the_film's_valence_edge_eV": -0.07, "share_on_the_guest": 0.7}, "lowest_empty_level": {"over_the_film's_valence_edge_eV": 1.26, "share_on_the_guest": 0.66}, "atoms_within_3.6_Å_of_the_guest_xyz": "N -1.55 -1.19 -0.04; N 1.18 -1.08 1.18; N -0.69 1.35 1.51; N 0.26 -0.08 -2.14; N -1.32 1.66 -1.35; B 2.41 -0.71 0.56; B -0.31 1.20 -2.40; B 0.05 2.55 1.11; N 2.72 0.76 0.47; B -2.67 -0.94 -0.85; B 0.75 -2.20 1.96; B -1.85 1.26 2.31; B -2.36 -2.17 0.54; B -0.66 -0.78 3.09; N -0.59 -2.01 2.53; B 0.16 -1.07 -3.17; B -2.69 1.23 -1.60; B -1.11 3.10 -1.02; N 1.43 2.77 1.56; B 2.54 1.84 1.55; N -2.95 -0.15 -1.97; N 3.13 -1.72 -0.21; N -0.49 3.54 0.19"}, "cell 2": {"from_its_crystal_eV": -0.06, "charge_correction_in_that_eV": 0.29, "film's_bonds_changed": {"broken": {"B–N": 5}, "made": {"B–N": 4}}, "neighbours_Å": "N 2.07, N 2.11, N 2.33, B 2.35, N 2.39, N 2.48", "guest's_Bader_charge_e": 1.42, "cell's_moment_μB": 2.0, "guest's_Hirshfeld_moment_μB": 2.6, "highest_filled_level": {"over_the_film's_valence_edge_eV": 0.06, "share_on_the_guest": 0.7}, "atoms_within_3.6_Å_of_the_guest_xyz": "N 1.30 -1.32 0.93; N -0.96 -1.24 1.41; N -0.77 1.21 1.83; B -0.01 0.70 -2.24; N -1.39 0.84 -1.75; B -0.60 -0.15 2.35; N 0.56 -0.60 -2.34; B 0.25 -2.06 1.46; B 0.43 2.10 2.03; B -2.28 -0.35 -1.98; B 2.02 -0.68 -2.20; N 0.82 1.83 -2.37; B -2.28 -1.81 1.48; B 2.55 -1.88 1.22; N 1.48 1.49 2.75; B -1.99 2.22 -1.75; N -3.28 -0.69 1.26"}, "cell 3": {"from_its_crystal_eV": 0.69, "charge_correction_in_that_eV": 0.32, "film's_bonds_changed": {"broken": {"B–N": 4}, "made": {"B–N": 4}}, "neighbours_Å": "N 2.00, N 2.04, N 2.05, N 2.08, B 2.14, N 2.15, B 2.27", "guest's_Bader_charge_e": 1.53, "cell's_moment_μB": 2.0, "guest's_Hirshfeld_moment_μB": 1.51, "highest_filled_level": {"over_the_film's_valence_edge_eV": -0.21, "share_on_the_guest": 0.51}, "lowest_empty_level": {"over_the_film's_valence_edge_eV": 0.94, "share_on_the_guest": 0.51}}}}, "+2": {"mean_from_its_crystal_eV": {"r²SCAN+rVV10": -0.43, "PBEsol": 0.06}, "mean_from_the_free_atom_eV": {"r²SCAN+rVV10": -5.34, "PBEsol": -5.92, "HSE06": -4.96, "DD-PBE0": -4.97}, "r²SCAN_lowest_sites": {"cell 1": {"charge_correction_in_that_eV": 1.21, "film's_bonds_changed": {"broken": {"B–N": 10}, "made": {"B–N": 11}}, "neighbours_Å": "N 1.85, N 1.93, N 2.04, N 2.07, N 2.50", "guest's_Bader_charge_e": 1.97, "cell's_moment_μB": 1.0, "guest's_Hirshfeld_moment_μB": 1.05, "lowest_empty_level": {"over_the_film's_valence_edge_eV": -0.5, "share_on_the_guest": 0.67}}, "cell 2": {"from_its_crystal_eV": 0.12, "charge_correction_in_that_eV": 0.89, "film's_bonds_changed": {"broken": {"B–N": 5}, "made": {"B–N": 5}}, "neighbours_Å": "N 2.07, N 2.11, B 2.35, N 2.35, N 2.38, N 2.44", "guest's_Bader_charge_e": 1.43, "cell's_moment_μB": 3.0, "guest's_Hirshfeld_moment_μB": 2.6, "highest_filled_level": {"over_the_film's_valence_edge_eV": -0.35, "share_on_the_guest": 0.71}, "lowest_empty_level": {"over_the_film's_valence_edge_eV": 1.3, "share_on_the_guest": 0.55}, "atoms_within_3.6_Å_of_the_guest_xyz": "N 1.30 -1.32 0.93; N -0.95 -1.22 1.44; B 0.00 0.75 -2.23; N -0.78 1.23 1.85; N -1.38 0.88 -1.73; B -0.59 -0.12 2.36; N 0.57 -0.56 -2.31; B 0.26 -2.05 1.47; B 0.41 2.13 2.04; B -2.26 -0.31 -1.97; B 2.03 -0.63 -2.18; N 0.83 1.87 -2.38; B -2.28 -1.79 1.49; B 2.56 -1.85 1.21; B -1.98 2.26 -1.74; N 1.48 1.54 2.76; N -3.27 -0.67 1.26; B -0.17 -1.54 -3.23; B -3.59 0.06 0.04"}, "cell 3": {"from_its_crystal_eV": 0.16, "charge_correction_in_that_eV": 1.01, "film's_bonds_changed": {"broken": {"B–N": 2}, "made": {"B–N": 3}}, "neighbours_Å": "N 1.92, N 2.00, N 2.11, N 2.13, N 2.15, B 2.32", "guest's_Bader_charge_e": 1.5, "cell's_moment_μB": 3.0, "guest's_Hirshfeld_moment_μB": 2.14, "highest_filled_level": {"over_the_film's_valence_edge_eV": 0.07, "share_on_the_guest": 0.57}}}}, "+3": {"mean_from_its_crystal_eV": {"r²SCAN+rVV10": 1.27, "PBEsol": 1.59}, "mean_from_the_free_atom_eV": {"r²SCAN+rVV10": -3.64, "PBEsol": -4.39, "HSE06": -3.28, "DD-PBE0": -3.28}, "r²SCAN_lowest_sites": {"cell 1": {"charge_correction_in_that_eV": 2.06, "film's_bonds_changed": {"broken": {"B–N": 10}, "made": {"B–N": 11}}, "neighbours_Å": "N 1.85, N 1.92, N 2.03, N 2.08, N 2.48", "guest's_Bader_charge_e": 1.98, "cell's_moment_μB": 2.0, "guest's_Hirshfeld_moment_μB": 1.04, "atoms_within_3.6_Å_of_the_guest_xyz": "N -1.45 -1.15 -0.03; N 1.21 -1.04 1.08; N 0.32 -0.06 -2.00; N -0.60 1.33 1.47; N -1.24 1.71 -1.31; B 2.49 -0.66 0.55; B -0.24 1.24 -2.34; B 0.14 2.57 1.12; B -2.61 -0.88 -0.82; N 2.83 0.79 0.52; B 0.82 -2.14 1.92; B -2.25 -2.15 0.57; B -1.74 1.26 2.34; N -0.49 -1.96 2.54; B 0.26 -1.05 -3.08; B -2.62 1.28 -1.57; B -0.56 -0.76 3.17; B -1.02 3.14 -0.98; N -2.86 -0.11 -1.94; N 1.51 2.78 1.59; B 2.63 1.86 1.59"}, "cell 2": {"from_its_crystal_eV": 2.09, "charge_correction_in_that_eV": 2.15, "film's_bonds_changed": {"broken": {"B–N": 5}, "made": {"B–N": 5}}, "neighbours_Å": "N 1.94, N 2.08, N 2.29, N 2.32, B 2.35, N 2.37", "guest's_Bader_charge_e": 1.69, "cell's_moment_μB": 2.0, "guest's_Hirshfeld_moment_μB": 1.96, "lowest_empty_level": {"over_the_film's_valence_edge_eV": -1.14, "share_on_the_guest": 0.68}, "atoms_within_3.6_Å_of_the_guest_xyz": "N 1.20 -1.27 0.83; N -1.02 -1.16 1.39; N 0.50 -0.48 -2.18; N -0.80 1.26 1.78; B -0.07 0.84 -2.19; N -1.42 0.95 -1.65; B -0.66 -0.08 2.37; B 0.15 -2.01 1.43; B 1.98 -0.55 -2.15; B 0.37 2.19 2.02; B -2.32 -0.23 -1.94; N 0.76 1.94 -2.43; B -2.37 -1.72 1.47; B 2.50 -1.77 1.18; N 1.42 1.59 2.75; B -0.24 -1.44 -3.19; B -2.03 2.34 -1.72"}, "cell 3": {"from_its_crystal_eV": 1.23, "charge_correction_in_that_eV": 2.33, "film's_bonds_changed": {"broken": {"B–N": 2}, "made": {"B–N": 3}}, "neighbours_Å": "N 1.88, N 1.90, N 2.05, N 2.10, N 2.15", "guest's_Bader_charge_e": 1.69, "cell's_moment_μB": 2.0, "guest's_Hirshfeld_moment_μB": 1.64, "highest_filled_level": {"over_the_film's_valence_edge_eV": -1.63, "share_on_the_guest": 0.58}, "lowest_empty_level": {"over_the_film's_valence_edge_eV": -0.05, "share_on_the_guest": 0.54}, "atoms_within_3.6_Å_of_the_guest_xyz": "N -0.31 1.45 1.15; N 1.83 -0.39 -0.34; N -0.79 -1.88 -0.17; N 0.63 -1.18 1.61; N -0.87 1.23 -1.53; B -0.63 -1.83 1.32; B 1.84 -1.40 0.66; B 0.51 1.62 -1.72; B 0.87 1.73 1.88; B -1.59 0.17 -2.23; B 2.20 -0.18 -1.65; B -1.65 1.98 1.20; B -2.21 -1.74 -0.62; N 1.53 0.91 -2.49; N 0.93 2.77 -1.06; B 1.29 -0.50 2.78; N -2.63 -0.71 -1.56; N 1.87 0.76 2.44; B -1.65 2.46 -1.14; B -0.08 -3.19 -0.58; N -2.51 2.27 0.00; N -1.72 -2.26 2.07"}}}}, "doubts": ["Some of these results are doubtful; see the notes after them."], "notes_on_the_results": {"doubts": ["No lower charge than the stablest was tried.", "At charge 0 in cell 1, the guest binds to or undoes a flaw of the cell's own (B with 4 bonds), which may hold some of the charge, and may be rarer in a real film.", "At charge 0 in cell 1, the film ends 1.86 eV lower in r²SCAN once the guest is taken out again, and that gain isn't counted.", "At charge 0 in cell 2, the film ends 2.21 eV lower in r²SCAN once the guest is taken out again, and that gain isn't counted.", "At charge 0 in cell 3, a site that was lower only by the film's own settling was passed over.", "At charge 0 in cell 3, the film ends 1.66 eV lower in r²SCAN once the guest is taken out again, and that gain isn't counted.", "At charge 0, the cells' sites rank quite differently in PBEsol, HSE06 and DD-PBE0 than in r²SCAN, so the mean there is probably too high, and its levels unsure.", "At charge +1 in cell 1, the guest binds to or undoes a flaw of the cell's own (B with 4 bonds), which may hold some of the charge, and may be rarer in a real film.", "At charge +1 in cell 1, the film ends 0.08 eV lower in r²SCAN once the guest is taken out again, and that gain isn't counted.", "At charge +1 in cell 2, in HSE06 and DD-PBE0, much of the spin lies in the film, away from the guest.", "At charge +1 in cell 2, the film ends 2.21 eV lower in r²SCAN once the guest is taken out again, and that gain isn't counted.", "At charge +1 in cell 3, a site that was lower only by the film's own settling was passed over.", "At charge +1 in cell 3, the film ends 1.66 eV lower in r²SCAN once the guest is taken out again, and that gain isn't counted.", "At charge +1, the cells' sites rank quite differently in PBEsol than in r²SCAN, so the mean there is probably too high, and its levels unsure.", "At charge +2 in cell 1, the guest binds to or undoes a flaw of the cell's own (B with 4 bonds), which may hold some of the charge, and may be rarer in a real film.", "At charge +2 in cell 1, the film ends 0.08 eV lower in r²SCAN once the guest is taken out again, and that gain isn't counted.", "At charge +2 in cell 2, the film ends 2.21 eV lower in r²SCAN once the guest is taken out again, and that gain isn't counted.", "At charge +2 in cell 3, a site that was lower only by the film's own settling was passed over.", "At charge +2, the cells' sites rank quite differently in PBEsol than in r²SCAN, so the mean there is probably too high, and its levels unsure.", "At charge +3 in cell 1, in r²SCAN, r²SCAN+rVV10, PBEsol, HSE06 and DD-PBE0, a hole lies in the film, or in a new bond between its anions.", "At charge +3 in cell 1, the state in PBEsol, HSE06 and DD-PBE0 has a moment of about 0 μB, but the structure was found with 2.", "At charge +3 in cell 1, the program questions the state or energy in HSE06 and DD-PBE0 (cancelled_moments).", "At charge +3 in cell 1, the guest binds to or undoes a flaw of the cell's own (B with 4 bonds), which may hold some of the charge, and may be rarer in a real film.", "At charge +3 in cell 1, the film ends 0.08 eV lower in r²SCAN once the guest is taken out again, and that gain isn't counted.", "At charge +3 in cell 2, the film ends 2.21 eV lower in r²SCAN once the guest is taken out again, and that gain isn't counted.", "At charge +3 in cell 3, a site that was lower only by the film's own settling was passed over.", "At charge +3, the cells' sites rank quite differently in PBEsol than in r²SCAN, so the mean there is probably too high, and its levels unsure."]}, "run_times": ["the guest's starting places, by geometry alone, 3 runs: 13 to 14 s each on 4 vCPUs (AMD EPYC 9755).", "relaxations with a learned potential, and not DFT, 24 runs (133 atoms): 8 to 28 s each on one shared H100.", "relaxations at each charge, in r²SCAN at the searches' cutoff, in our DFT code, 3 runs (133 atoms): 302 to 320 s each on one H100.", "relaxations at each charge, in r²SCAN at the searches' cutoff, in our DFT code, 12 runs (133 atoms): 274 to 4,064 s each on 4 vCPUs (AMD EPYC 9755).", "relaxations of the film with the guest taken out, in r²SCAN at the searches' cutoff, in our DFT code, 16 runs (132 atoms): 66 to 888 s each on 4 vCPUs (AMD EPYC 9755).", "single points in r²SCAN, with the search for lower states, in our DFT code, 16 runs (132 atoms): 36 to 306 s each on 8 vCPUs (AMD EPYC 9755).", "single points in r²SCAN, then r²SCAN+rVV10, then PBEsol, with the search for lower states, in our DFT code, 15 runs (132 to 133 atoms): 33 to 403 s each on 8 vCPUs (AMD EPYC, AMD EPYC 9755).", "single points in HSE06, then DD-PBE0, with the search for lower states, in our DFT code, 3 runs (132 atoms): 12 to 15 s each on one H200.", "single points in HSE06, then DD-PBE0, with the search for lower states, in our DFT code, 12 runs (133 atoms): 26 to 42 s each on one H100.", "the free atom in r²SCAN, in our DFT code (1 atoms): 92 s on 8 vCPUs (AMD EPYC).", "the free atom in r²SCAN+rVV10, in our DFT code (1 atoms): 97 s on 8 vCPUs (AMD EPYC).", "the free atom in PBEsol, in our DFT code (1 atoms): 85 s on 8 vCPUs (AMD EPYC).", "the free atom in HSE06, in our DFT code (1 atoms): 114 s on 8 vCPUs (AMD EPYC).", "the free atom in DD-PBE0, in our DFT code (1 atoms): 176 s on 8 vCPUs (AMD EPYC 9755).", "the guest's own crystal, relaxed in r²SCAN, in our DFT code (1 atoms): 15 s on 8 vCPUs (AMD EPYC).", "the guest's own crystal, relaxed in r²SCAN+rVV10, in our DFT code (1 atoms): 14 s on 8 vCPUs (AMD EPYC).", "the guest's own crystal, relaxed in PBEsol, in our DFT code (1 atoms): 9 s on 8 vCPUs (AMD EPYC)."]}